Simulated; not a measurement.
{"series": "CCCHCHO* + O* → CCCHCO* + OH*, on the clean faces of conductors", "what_changes": "the face", "about": "These values are gathered from the members' own records, and the series may have further members that aren't given here. A pair of members is compared in the methods that have both. The methods disagree on it if two put it in opposite orders, each by more than any stated margin, and it's otherwise too close to tell if one is within that margin. Signs are counted likewise. A percentage is null where the mean size is within the margin. Agreement between methods doesn't show that they're right.", "quantities": [{"quantity": "the reaction's energy, in eV", "methods_and_checks": ["Plane-wave PAW DFT. rev-vdW-DF2 made the structures and vibrations, from starts that learned potentials proposed, and r²SCAN+rVV10, optB88-vdW and RPBE are single points on those structures. optB88-vdW is close kin to rev-vdW-DF2, so their agreement shows little, and RPBE has no dispersion, so it binds large fragments too weakly. A star marks what is adsorbed. Each fragment is alone in its cell on a clean face, where a film that grows is crowded and rough. Energies are electronic, with no zero-point energy unless they say so. Against 9 binding energies of H, O and small molecules on Ru, Rh and Ir, derived from measurements, the mean absolute error was 0.33 eV (29% of the mean size) in rev-vdW-DF2, 0.49 (43%) in r²SCAN+rVV10, 0.33 (29%) in optB88-vdW and 0.29 (25%) in RPBE. In rev-vdW-DF2, all of them were too strong. RPBE's error is mostly that of NH₃ and two alkanes, which it binds too weakly or not at all. In rev-vdW-DF2, 7 differences between them of over 0.2 eV (0.61 on average) were 25% off, and 100% had the right sign. So rev-vdW-DF2 missed our pass mark (0.2 eV and 25%, with differences under 50% off and 85% right in sign). Trends between faces are barely tested. No measured case had a halogen, a precursor or a large ligand, or was on Mo or a compound."], "members": [{"member": "Cu(111)", "rev-vdW-DF2": 0.27, "r²SCAN+rVV10": 0.21, "optB88-vdW": 0.38, "RPBE": 0.41}, {"member": "Ir(100)", "rev-vdW-DF2": -0.27, "r²SCAN+rVV10": -0.31, "optB88-vdW": -0.26, "RPBE": -0.47}, {"member": "Rh(100)", "rev-vdW-DF2": -0.03, "r²SCAN+rVV10": 0.0, "optB88-vdW": -0.01, "RPBE": -0.22}], "agreement": {"margin": 0.05, "all methods but RPBE": {"on_each_member's_sign": {"agree": 2, "disagree": 0, "too_close_to_tell": 1}, "on_each_pair's_order": {"agree": 3, "disagree": 0}}, "all methods": {"on_each_member's_sign": {"agree": 2, "disagree": 0, "too_close_to_tell": 1}, "on_each_pair's_order": {"agree": 3, "disagree": 0}}, "r²SCAN+rVV10 against rev-vdW-DF2": {"on_each_member's_sign": {"agree": 2, "disagree": 0, "too_close_to_tell": 1}, "on_each_pair's_order": {"agree": 3, "disagree": 0}, "mean_difference": -0.0233, "mean_absolute_difference_as_percent_of_the_mean_size": 22.8, "mean_absolute_difference_in_changes_between_members_as_percent_of_their_mean_size": 16.7}, "optB88-vdW against rev-vdW-DF2": {"on_each_member's_sign": {"agree": 2, "disagree": 0, "too_close_to_tell": 1}, "on_each_pair's_order": {"agree": 3, "disagree": 0}, "mean_difference": 0.0467, "mean_absolute_difference_as_percent_of_the_mean_size": 24.6, "mean_absolute_difference_in_changes_between_members_as_percent_of_their_mean_size": 18.5}, "RPBE against rev-vdW-DF2": {"on_each_member's_sign": {"agree": 2, "disagree": 0, "too_close_to_tell": 1}, "on_each_pair's_order": {"agree": 3, "disagree": 0}, "mean_difference": -0.0833, "mean_absolute_difference_as_percent_of_the_mean_size": 93.0, "mean_absolute_difference_in_changes_between_members_as_percent_of_their_mean_size": 63.0}}}, {"quantity": "the barrier, as the rise from the reactants to the highest of them, the top and the products, in eV", "methods_and_checks": ["Plane-wave PAW DFT. rev-vdW-DF2 made the structures and vibrations, from starts that learned potentials proposed, and r²SCAN+rVV10, optB88-vdW and RPBE are single points on those structures. optB88-vdW is close kin to rev-vdW-DF2, so their agreement shows little, and RPBE has no dispersion, so it binds large fragments too weakly. A star marks what is adsorbed. Each fragment is alone in its cell on a clean face, where a film that grows is crowded and rough. Energies are electronic, with no zero-point energy unless they say so. Against 15 barriers of small molecules on Ru, Rh, Ir and NiAl, derived from measurements (three are those of functionals that match molecular beams, one of them RPBE), the mean absolute error was 0.41 eV (46% of the mean size) in rev-vdW-DF2, 0.50 (55%) in r²SCAN+rVV10, 0.35 (39%) in optB88-vdW and 0.16 (18%) in RPBE. On average rev-vdW-DF2 put the 7 from the gas 0.56 eV (77%) too low, the 5 splittings on the surface 0.29 eV (31%) too low and the 3 recombinations 0.28 eV (22%) too high. In rev-vdW-DF2, 29 differences between them of over 0.2 eV (0.87 on average) were 58% off, and 86% had the right sign. So rev-vdW-DF2 missed our pass mark (0.2 eV and 25%, with differences under 50% off and 85% right in sign). RPBE met it. Trends between faces are barely tested. No measured case had a halogen, a precursor or a large ligand, or was on Mo or a silicide."], "members": [{"member": "Cu(111)", "rev-vdW-DF2": 1.42, "r²SCAN+rVV10": 1.47, "optB88-vdW": 1.55, "RPBE": 1.58}, {"member": "Ir(100)", "rev-vdW-DF2": 1.38, "r²SCAN+rVV10": 1.4, "optB88-vdW": 1.41, "RPBE": 1.41}, {"member": "Rh(100)", "rev-vdW-DF2": 1.45, "r²SCAN+rVV10": 1.59, "optB88-vdW": 1.49, "RPBE": 1.41}], "agreement": {"margin": 0.05, "all methods but RPBE": {"on_each_member's_sign": {"agree": 3, "disagree": 0}, "on_each_pair's_order": {"agree": 1, "disagree": 1, "too_close_to_tell": 1}}, "all methods": {"on_each_member's_sign": {"agree": 3, "disagree": 0}, "on_each_pair's_order": {"agree": 0, "disagree": 1, "too_close_to_tell": 2}}, "r²SCAN+rVV10 against rev-vdW-DF2": {"on_each_member's_sign": {"agree": 3, "disagree": 0}, "on_each_pair's_order": {"agree": 1, "disagree": 0, "too_close_to_tell": 2}, "mean_difference": 0.07, "mean_absolute_difference_as_percent_of_the_mean_size": 4.9, "mean_absolute_difference_in_changes_between_members_as_percent_of_their_mean_size": null}, "optB88-vdW against rev-vdW-DF2": {"on_each_member's_sign": {"agree": 3, "disagree": 0}, "on_each_pair's_order": {"agree": 1, "disagree": 0, "too_close_to_tell": 2}, "mean_difference": 0.0667, "mean_absolute_difference_as_percent_of_the_mean_size": 4.7, "mean_absolute_difference_in_changes_between_members_as_percent_of_their_mean_size": null}, "RPBE against rev-vdW-DF2": {"on_each_member's_sign": {"agree": 3, "disagree": 0}, "on_each_pair's_order": {"agree": 0, "disagree": 0, "too_close_to_tell": 3}, "mean_difference": 0.05, "mean_absolute_difference_as_percent_of_the_mean_size": 5.4, "mean_absolute_difference_in_changes_between_members_as_percent_of_their_mean_size": null}}}]}